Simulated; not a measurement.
{"material": "amorphous Zn₇₄Hf₁₅Sn₁₁ oxide", "family": "amorphous oxide semiconductors", "design": {"base": "Zn", "second": "Sn", "second_percent": 11, "third": "Hf", "third_percent": 15, "fourth": null, "fourth_percent": 0}, "nominal_atomic_percent": {"Hf": 6.64, "O": 55.75, "Sn": 4.87, "Zn": 32.74}, "method": "One cell of this glass, which learned potentials quenched from the melt and DFT then relaxed. One cell's values scatter about the glass's. Springs kept the hot anions from pairing. So fast a quench leaves more disorder than a real glass has, and the composition may really crystallise or unmix. VASP then calculated the cells in r²SCAN+rVV10 at one k-point, without spin. A cell counts as relaxed if no force is over 0.15 eV/Å. A learned potential proposes how the ions follow a strain or a field, and directions in which it slides are pinned. That can leave one cell's modulus a fifth too high. The moduli are Voigt's averages, an upper bound. Neighbours are counted within 1.32 times the cation's usual distance to its three nearest anions, and their means are over the cations. The mean bond length averages each kind of bond's median. The formation energy is from the elements' crystals and molecules, whose runs had their own cutoff and k-meshes, with no correction. The electrons' responses are plain r²SCAN's. ε∞ is from our DFT code, by perturbation theory on a 3×3×3 mesh, with the cells as VASP had relaxed them. The ions' part of κ is VASP's, with Born charges from a finite field at one k-point. The spectrum is VASP's, of independent electrons on a 3×3×3 mesh, with the empty bands raised by HSE06's shift. Tauc's line is fitted where α is 30,000 to 200,000 per cm, and no gap is given where it ends well below the cells' lowest transitions. The index is at 633 nm, from our DFT code's ε∞, with that spectrum's dispersion.", "check_against_measurements": {"summary": "Against measurements on dense films and bulk glasses of oxides and oxynitrides, this method's mean error, and its root-mean-square error in a change, were: density 1% low and 5% (45 cases); Young's modulus 18% low and 21% (29 cases); index 1% high and 3% (34 cases); dielectric constant κ 3% low and 37% (76 cases); Tauc gap 13% low and 23% (31 cases, and 1 with no value). Over amorphous materials of all sorts, they were 1% high and 2% for 50 bond lengths, and 1% high and 13% for 53 coordination numbers. No formation energy or thermal conductivity was compared. Those cases had ε∞ from VASP's finite field at one k-point, so the index and κ with our DFT code's ε∞ haven't been compared with measurements.", "properties": {"density": {"bar": "met", "least_change_taken_as_resolved": "12%"}, "Young's modulus": {"bar": "missed, with an error in a change of 21% (23% among films), against a bar of 11% and 64% for predicting no change", "least_change_taken_as_resolved": "26%"}, "refractive index": {"bar": "missed, with an error in a change of 4.1% among films, against a bar of 3.5% and 19% for predicting no change", "least_change_taken_as_resolved": "7%"}, "dielectric constant κ": {"bar": "missed, with an error in a change of 37% (45% among films), against a bar of 15% and 90% for predicting no change", "least_change_taken_as_resolved": "57%"}, "mean bond length": {"bar": "missed, with an error in a change of 2.7% among films, against a bar of 2% and 22% for predicting no change", "least_change_taken_as_resolved": "4%"}, "mean coordination number": {"bar": "missed, with an error in a change of 13% (15% among films), against a bar of 10% and 69% for predicting no change", "least_change_taken_as_resolved": "17%"}}}, "atoms_in_the_cell": {"Hf": 7, "O": 57, "Sn": 5, "Zn": 33}, "density_g_per_cm3": 6.598, "youngs_modulus_gpa": 112.233, "mean_coordination": 4.711, "mean_bond_length_angstrom": 2.024, "formation_energy_ev_per_atom": -2.041, "static_dielectric_constant": 14.043, "refractive_index": 2.084, "bulk_modulus_gpa": 120.915, "shear_modulus_gpa": 41.713, "electronic_dielectric_constant": 4.168, "hse06_gap_between_levels_at_gamma_ev": 2.809, "failures": [], "structure_from_the_learned_potential": {"cubic_cell_side_angstrom": 10.748, "positions_angstrom": {"Hf": [[0.73, 10.102, 0.345], [6.451, 8.862, 4.796], [4.969, 10.394, 10.017], [4.54, 0.478, 6.103], [5.109, 3.389, 8.401], [8.293, 9.667, 1.551], [9.692, 1.597, 2.977]], "O": [[0.715, 5.498, 2.325], [0.967, 4.401, 6.318], [1.91, 6.166, 9.329], [10.655, 6.905, 4.851], [5.028, 6.142, 1.665], [8.558, 10.189, 7.885], [5.369, 10.326, 8.0], [10.064, 6.874, 7.911], [6.223, 6.891, 4.19], [10.008, 3.066, 1.591], [7.317, 7.579, 8.455], [9.524, 8.344, 2.755], [10.217, 10.711, 1.812], [9.672, 6.285, 0.207], [0.344, 0.809, 9.767], [4.92, 5.18, 7.05], [1.622, 3.17, 0.184], [1.439, 9.221, 9.193], [8.399, 1.888, 7.043], [3.212, 1.643, 4.892], [6.932, 10.381, 10.73], [10.718, 9.32, 6.501], [7.907, 0.933, 2.033], [3.396, 3.254, 2.193], [2.316, 7.202, 6.601], [5.021, 1.095, 1.092], [3.063, 7.396, 3.733], [8.289, 5.444, 2.917], [4.242, 3.587, 10.317], [5.589, 4.215, 4.038], [6.77, 9.456, 2.944], [8.461, 2.707, 4.103], [4.367, 9.978, 4.256], [0.847, 2.243, 3.619], [8.158, 5.43, 6.095], [6.735, 3.536, 1.276], [7.245, 7.859, 0.872], [5.128, 2.213, 6.828], [4.292, 9.281, 1.142], [6.92, 4.209, 8.666], [4.973, 8.281, 6.115], [9.552, 9.195, 10.638], [3.018, 4.931, 4.673], [4.504, 8.3, 9.58], [6.496, 0.077, 5.554], [2.919, 10.163, 6.693], [1.531, 8.26, 0.957], [5.935, 1.698, 9.386], [10.282, 3.922, 8.982], [0.87, 1.484, 7.036], [8.611, 1.894, 10.036], [1.546, 9.511, 4.049], [8.333, 8.353, 5.344], [3.262, 0.722, 9.699], [2.914, 3.759, 8.042], [9.606, 0.209, 4.598], [2.145, 0.437, 1.549]], "Sn": [[2.892, 5.262, 6.67], [3.191, 1.937, 0.597], [6.963, 1.76, 0.432], [3.05, 8.661, 5.345], [10.298, 9.005, 4.556]], "Zn": [[2.074, 0.629, 3.53], [0.955, 3.158, 7.976], [10.746, 7.236, 1.603], [7.022, 0.682, 7.877], [10.487, 2.559, 10.511], [1.471, 6.079, 3.993], [4.483, 6.024, 3.588], [0.891, 8.086, 7.703], [5.148, 10.437, 2.471], [3.979, 3.196, 4.086], [1.38, 2.516, 5.45], [9.187, 0.082, 9.525], [7.755, 1.466, 5.279], [7.246, 3.764, 3.135], [9.563, 4.907, 1.598], [8.54, 3.163, 8.451], [8.692, 6.499, 4.461], [7.433, 5.808, 7.853], [4.958, 4.276, 1.271], [5.297, 7.704, 0.543], [8.432, 7.555, 10.098], [1.339, 3.66, 2.191], [10.199, 5.617, 6.41], [1.838, 0.192, 8.249], [8.861, 8.395, 7.304], [2.826, 8.699, 2.308], [2.579, 4.559, 9.954], [10.731, 5.782, 9.43], [9.918, 0.47, 6.725], [6.931, 6.619, 2.3], [6.242, 5.248, 5.539], [2.61, 7.845, 9.955], [5.537, 8.279, 7.936]]}}, "structure_relaxed_by_dft": {"cubic_cell_side_angstrom": 10.733, "positions_angstrom": {"Hf": [[0.738, 10.089, 0.351], [6.433, 8.837, 4.779], [4.964, 10.383, 10.003], [4.54, 0.457, 6.11], [5.104, 3.387, 8.39], [8.27, 9.653, 1.55], [9.684, 1.596, 2.977]], "O": [[0.718, 5.491, 2.318], [0.968, 4.391, 6.32], [1.93, 6.161, 9.273], [10.638, 6.889, 4.842], [5.008, 6.141, 1.662], [8.548, 10.182, 7.867], [5.359, 10.313, 7.982], [10.028, 6.854, 7.909], [6.202, 6.868, 4.191], [9.989, 3.058, 1.588], [7.304, 7.578, 8.439], [9.493, 8.326, 2.753], [10.191, 10.69, 1.815], [9.664, 6.274, 0.205], [0.356, 0.805, 9.749], [4.912, 5.186, 7.059], [1.62, 3.174, 0.176], [1.422, 9.2, 9.194], [8.387, 1.894, 7.018], [3.202, 1.628, 4.897], [6.922, 10.365, 10.715], [10.708, 9.296, 6.489], [7.884, 0.936, 2.039], [3.39, 3.253, 2.192], [2.303, 7.193, 6.593], [5.014, 1.104, 1.089], [3.054, 7.383, 3.73], [8.276, 5.444, 2.908], [4.243, 3.584, 10.305], [5.585, 4.186, 4.041], [6.75, 9.434, 2.931], [8.461, 2.715, 4.098], [4.353, 9.962, 4.244], [0.849, 2.242, 3.61], [8.151, 5.413, 6.081], [6.744, 3.552, 1.257], [7.239, 7.846, 0.866], [5.12, 2.202, 6.819], [4.287, 9.284, 1.129], [6.917, 4.205, 8.652], [4.948, 8.296, 6.097], [9.539, 9.182, 10.624], [3.021, 4.919, 4.679], [4.499, 8.295, 9.559], [6.488, 0.07, 5.54], [2.901, 10.148, 6.69], [1.53, 8.251, 0.961], [5.923, 1.694, 9.369], [10.273, 3.919, 8.976], [0.86, 1.484, 7.02], [8.601, 1.886, 10.017], [1.539, 9.498, 4.035], [8.315, 8.348, 5.332], [3.254, 0.716, 9.685], [2.924, 3.733, 8.029], [9.596, 0.215, 4.594], [2.132, 0.449, 1.547]], "Sn": [[2.883, 5.26, 6.677], [3.185, 1.941, 0.593], [6.955, 1.766, 0.43], [3.022, 8.65, 5.337], [10.28, 8.992, 4.546]], "Zn": [[2.079, 0.626, 3.532], [0.96, 3.141, 7.979], [10.725, 7.226, 1.614], [7.018, 0.687, 7.861], [10.471, 2.555, 10.496], [1.471, 6.057, 3.99], [4.464, 5.999, 3.591], [0.88, 8.066, 7.706], [5.133, 10.447, 2.475], [3.973, 3.174, 4.088], [1.382, 2.511, 5.442], [9.185, 0.075, 9.509], [7.732, 1.472, 5.261], [7.241, 3.759, 3.122], [9.533, 4.895, 1.583], [8.536, 3.152, 8.437], [8.677, 6.495, 4.445], [7.466, 5.806, 7.856], [4.956, 4.274, 1.276], [5.297, 7.696, 0.53], [8.429, 7.552, 10.073], [1.338, 3.659, 2.184], [10.181, 5.596, 6.4], [1.823, 0.186, 8.236], [8.846, 8.389, 7.29], [2.842, 8.68, 2.304], [2.582, 4.556, 9.935], [10.727, 5.778, 9.423], [9.902, 0.474, 6.702], [6.908, 6.609, 2.295], [6.232, 5.225, 5.545], [2.615, 7.84, 9.949], [5.53, 8.259, 7.914]]}}, "run_times": ["r²SCAN response to a field in our DFT code, 4 runs (99 to 102 atoms): 33 to 38 s each on one H100."]}